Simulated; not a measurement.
{"formula": "Rb3Na2RhF9", "space_group": "P-3m1", "property": "magnetic ground state among collinear orders", "method": {"name": "r²SCAN", "program": "dft", "known_error": "On insulators without a U in our tests, it told rightly whether a magnet has a net moment or is an antiferromagnet in 124 of 135, missed measured ordered moments by 0.4 μB on average, and gave an order to 9 of 22 that really have none. Its competing phases and elements may have used any of our builds. Put on one zero, their energies agreed within 0.13 meV per atom in nine of ten, but about one magnetic run in fifty ended in another state."}, "notes": ["The moments are spins alone, and a site's is that within a sphere whose radius is about 0.4 of its atom's shortest bond. That holds only a third to three quarters of a 4d or 5d ion's spin.", "A label such as F2 counts that element's sites, in the structure's order."], "caution": "Some of these results are doubtful; see the notes after them.", "values": {"magnetic_order": "antiferromagnetic", "kind_of_order_is_decided_in_this_method": false, "net_moment_μB_per_formula_unit": 0.0, "site_moments_μB": {"Rh": [0.58, -0.58], "F2": [0.06, -0.06, 0.0]}, "list_of_orders_from_another_structure_or_filling": [{"order": "the ground state's order (spins opposed in 2/3 of the Rh–Rh pairs at 6.11 Å and all at 7.50 Å)", "energy_meV_per_magnetic_atom": -0.4}, {"order": "spins opposed in 2/3 of the Rh–Rh pairs at 6.11 Å and none at 7.50 Å", "energy_meV_per_magnetic_atom": -0.3}, {"order": "parallel spins", "energy_meV_per_magnetic_atom": 0}, {"order": "spins opposed in none of the Rh–Rh pairs at 6.11 Å and all at 7.50 Å", "energy_meV_per_magnetic_atom": 0.0}]}, "structure": {"cell": {"a": 6.105, "c": 7.499}, "sites": [["Rb", "1a", 0, 0, 0], ["Rb", "2d", "1/3", "2/3", 0.28], ["Na", "2d", "1/3", "2/3", 0.8344], ["Rh", "1b", 0, 0, 0.5], ["F", "3e", 0.5, 0, 0], ["F", "6i", 0.1495, 0.8505, 0.6457]], "relaxed_in": "r²SCAN", "starting_structure": "a calculated one from the Alexandria database"}, "ground_state": {"method": "r²SCAN", "program": "dft", "energy_above_hull_meV_per_atom": 27}, "notes_on_the_results": {"notes": ["By their coarse meshes of k-points, the list's energies can be several meV off.", "The runs in the list of orders had another structure, spin state or filling of the orbitals than the ground state, so their energies don't measure the coupling of its spins.", "The lowest orders that were compared lie within 1 meV per magnetic atom of each other, so in this method the crystal would order only below about 10 K, if at all, unless other pairs of spins couple more strongly.", "The magnetic order is undecided, since the lowest states are too close to rank with confidence. One of them has a net moment of 1.0 μB per formula unit, and the values are for another. Spins are opposed in 2/3 of the Rh–Rh pairs at 6.11 Å and in all at 7.50 Å. The spins form alternating (011) layers, 4.3 Å apart. With its spins parallel, the net moment is 1.00 μB per formula unit, which counts the spin outside the spheres too.", "This is the lowest state found from 12 collinear starts. The list's distances and energies, per Rh, are from rougher runs with fewer k-points, on one structure close to the final one. With the two compared states relaxed and with the full k-points, this state lies 0.3 meV per Rh below parallel spins.", "Parallel spins gain 110 meV per Rh on leaving the crystal's symmetry, under which the electrons share a degenerate level's orbitals equally. That comes from filling some of those orbitals rather than others, together with the distortion, and mostly from the filling if the atoms hardly move. The comparison of the orders allows for it.", "A distortion to a lower symmetry strains the crystal by up to 0.5% and shifts atoms by up to 0.05 Å, which is averaged out in the structure that is given. Before that averaging, Rh has 6 F (4 at 1.90 and 2 at 1.96 Å).", "Without a U, the gap in r²SCAN of a compound with moments on an open d shell can be several times too narrow.", "The ground state leaves out spin–orbit coupling, which is strong on Rh, and can change or remove the moments, and with them the order and any gap."]}}